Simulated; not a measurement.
{"material": "amorphous SiO₂/largely crystalline HfO₂ with an oxide layer of 50% Mo and 50% Yb", "family": "dipole layers between amorphous silica and largely crystalline hafnia", "design": {"dopant": "Yb", "codopant": "Mo", "share": 50}, "added_cations_1e14_per_cm2": {"Mo": 3.63, "Yb": 3.63}, "method": "Learned potentials made this structure. NEP89 quenched the two films, and PET-MAD relaxed them, and then, with every mass set to 25 u, melted the middle of the stack at 5000 K, held it at 3200 K for 4.5 ps, cooled it to 1400 K in 9 ps and then to 100 K, and relaxed it. r²SCAN in VASP at 420 eV (PAW, Γ point, dipole correction) then relaxed it for up to 12 steps, towards 0.12 eV/Å. Atoms tagged 0 stayed where the potentials put them, and those tagged 2 moved as one body. A threshold shift is the vacuum step of a blank, which is the same stack with a layer of HfO₂, less this stack's. The learned potential is poor for open 4f shells, so it melted Lu in place of Yb, and only the DFT relaxation tells the two apart. There Yb is trivalent, with its 4f electrons held in the core, so their levels are left out of the gap. Our DFT code has no PAW file of Eu, Gd or Yb with 4f in the core, so VASP calculated these cells. The undoped ones are our DFT code's.", "check_against_measurements": "This method missed its check: for six elements, differences between mean shifts were 0.32 V off, where 0.25 was allowed and predicting no change gives 0.44. That supports a large change's direction, and not its size. The other quantities are unchecked. No measured shift was compared for Mo. No measured shift was compared for Yb.", "limits": "There is no silicon channel, gate metal or fixed charge, and the layer was put at the interface by hand. The potentials have no explicit long-range electrostatics. PET-MAD's energies favour large dipoles more than r²SCAN's do, so it probably exaggerates differences between layers. The slab's free faces can set its gap. The melt's height is fixed by an assumed volume for each oxide, which the added thickness mostly repeats.", "note": "This is one small glass. Its step scatters from glass to glass by 0.6 to 1.2 V, depending on the layer, so only the mean of many is a prediction. A state's shares are of its weight inside VASP's PAW spheres, and another division would give other shares.", "zero_of_the_shifts": "The blank only adds HfO₂ to HfO₂, which should shift nothing, yet its vacuum step lies 0.26 ± 0.05 V from that of the stack with no layer, for an unknown cause. So the zero of these shifts is unsure by about that much, and those from the blank were mostly more negative than the measured ones. This layer's mean shift is negative from the blank and positive from the stack with no layer, so the calculation doesn't show which way it moves a threshold.", "threshold_shift_of_all_cells_V": {"mean": -0.118, "standard_error": 0.078, "cells": 128, "mean_from_the_stack_with_no_layer": 0.147}, "r2SCAN": {"vacuum_step_hafnia_less_silica_eV": -2.403, "slab_gap_eV": 1.453, "highest_filled_state_shares": {"Si": 0.01, "O": 0.95, "Hf": 0.0, "Yb": 0.04, "Mo": 0.0}, "lowest_empty_state_shares": {"Si": 0.0, "O": 0.27, "Hf": 0.03, "Yb": 0.04, "Mo": 0.66}, "threshold_shift_V": 0.875, "largest_force_left_eV_per_angstrom": 0.309, "dopants": {"Mo": {"effective_coordination_number": 3.94, "oxygen_bond_angstrom": 1.792, "share_of_its_oxygens_on_Si": 0.06, "share_of_its_oxygens_on_Hf": 0.62}, "Yb": {"effective_coordination_number": 4.87, "oxygen_bond_angstrom": 2.159, "share_of_its_oxygens_on_Si": 0.39, "share_of_its_oxygens_on_Hf": 0.5}}, "Si_O_Si_bridges": 44, "oxygens_on_one_Si": 8, "O_O_bonds": 0}, "structure_from_the_learned_potentials": {"cell_angstrom": [10.5, 10.5, 30.0], "elements": "Si O O O O O O O O O Si O Si O O Si Si Si O O O O Si O O O O O Si O O Si O O O Si Si O O O O O O O O Si O Si O O Si Si Si O Si Si Si Si O O Si O O Si O O O Si O O Si O O O Hf Hf Hf O O Hf Hf O O O O Hf O O O Hf O O Hf O O O Hf O O Hf Hf Hf O Hf O O O O Hf O Hf O O O Hf Hf O O O O Hf O Hf O Hf O O O O Hf O O O O O O O Hf O O O O Hf Hf O O O O O Yb O Yb Mo Yb Mo Mo O O O O O O O O O Mo O O O Yb", "tags": "10111111100010110000100100100100111111000100100010111111100011001100011121121111111122221112121212122121122122222111212221212212122211211121122211111111111111111111111111", "positions_angstrom": [[6.412, 4.292, 11.385], [1.604, 3.578, 8.597], [8.955, 1.466, 9.837], [0.386, 3.306, 11.015], [9.43, 6.843, 12.151], [7.984, 9.59, 9.641], [7.184, 0.596, 11.612], [5.698, 4.689, 10.026], [5.388, 9.57, 10.527], [5.848, 6.997, 8.96], [1.526, 3.075, 7.064], [8.261, 9.441, 5.333], [8.17, 1.84, 11.23], [1.726, 1.472, 6.999], [9.565, 8.656, 14.855], [9.207, 10.147, 14.339], [8.939, 3.014, 5.979], [4.393, 4.19, 7.006], [9.164, 0.213, 7.456], [5.529, 4.785, 5.948], [4.663, 1.565, 10.242], [5.599, 0.946, 6.162], [9.341, 0.075, 5.839], [9.4, 10.057, 12.712], [7.541, 5.536, 7.517], [2.897, 3.779, 6.401], [3.701, 1.517, 12.719], [0.413, 10.182, 5.577], [8.28, 0.438, 8.777], [1.986, 6.613, 12.444], [4.138, 5.215, 8.239], [7.196, 8.347, 5.965], [1.464, 5.468, 10.161], [7.27, 8.276, 11.728], [0.326, 10.002, 10.365], [0.354, 10.226, 11.968], [1.584, 9.39, 9.473], [5.297, 3.452, 12.206], [1.435, 9.415, 7.817], [3.192, 10.084, 5.928], [8.231, 4.339, 5.276], [9.11, 2.184, 12.514], [5.116, 2.912, 7.702], [6.744, 0.899, 8.491], [8.261, 6.696, 9.802], [7.1, 5.345, 5.958], [7.702, 2.66, 7.003], [7.386, 6.855, 8.461], [2.825, 10.272, 10.031], [7.171, 6.848, 5.278], [1.634, 3.894, 10.17], [4.825, 5.901, 9.491], [0.16, 2.652, 12.463], [7.508, 3.24, 10.895], [4.393, 0.05, 9.725], [8.032, 6.851, 11.427], [6.958, 9.623, 10.908], [1.708, 10.411, 6.56], [7.702, 8.119, 7.495], [9.097, 1.572, 5.187], [4.161, 2.466, 11.531], [7.089, 5.624, 12.012], [4.488, 10.1, 8.158], [6.295, 1.896, 7.3], [1.712, 7.904, 9.995], [0.963, 1.198, 12.397], [5.653, 8.899, 5.983], [4.717, 10.113, 6.548], [10.487, 3.394, 6.49], [2.981, 3.404, 10.91], [2.254, 6.658, 10.885], [3.834, 6.544, 10.543], [4.827, 6.004, 24.812], [4.037, 2.055, 20.84], [7.837, 4.088, 20.816], [6.266, 9.508, 23.286], [5.512, 7.258, 17.425], [0.61, 3.461, 13.761], [1.086, 6.247, 20.994], [8.037, 0.463, 20.709], [0.314, 5.957, 19.128], [9.426, 4.575, 19.576], [6.511, 2.632, 20.877], [4.238, 7.616, 20.278], [2.385, 6.006, 24.761], [1.016, 2.507, 23.28], [10.078, 9.506, 24.812], [5.151, 0.757, 22.994], [7.022, 0.6, 19.016], [8.52, 7.286, 16.037], [10.254, 0.673, 15.034], [10.4, 7.757, 22.998], [6.161, 7.751, 20.687], [5.152, 7.755, 22.999], [6.68, 5.803, 21.095], [10.401, 4.257, 22.996], [2.497, 0.96, 20.516], [2.385, 2.507, 24.754], [8.375, 1.584, 16.93], [8.932, 4.255, 24.389], [6.269, 2.506, 23.291], [0.09, 2.622, 19.374], [10.078, 6.006, 24.812], [9.798, 9.114, 18.687], [1.391, 6.053, 17.288], [5.151, 4.255, 22.998], [2.427, 0.754, 22.799], [2.373, 0.916, 15.92], [1.017, 6.007, 23.286], [2.386, 9.51, 24.759], [3.679, 4.254, 24.386], [7.636, 2.509, 24.768], [7.679, 4.252, 22.805], [9.994, 0.67, 18.698], [0.602, 1.082, 16.812], [2.363, 7.829, 20.736], [7.679, 0.762, 22.805], [1.771, 1.585, 18.671], [7.678, 7.756, 22.804], [4.826, 9.505, 24.81], [3.679, 0.754, 24.384], [1.093, 2.331, 21.078], [6.266, 6.005, 23.288], [3.356, 8.332, 17.473], [3.68, 7.755, 24.388], [7.636, 9.51, 24.759], [9.071, 9.314, 20.48], [2.429, 4.258, 22.8], [1.646, 9.622, 21.085], [8.931, 7.756, 24.388], [10.08, 2.505, 24.809], [10.4, 0.756, 22.994], [6.404, 9.672, 21.221], [4.236, 9.699, 14.701], [4.827, 2.504, 24.813], [0.136, 3.018, 17.138], [0.774, 9.414, 17.109], [5.278, 1.662, 19.378], [7.636, 6.007, 24.761], [1.345, 9.287, 12.835], [6.735, 7.744, 18.915], [2.429, 7.756, 22.804], [1.016, 9.506, 23.284], [8.932, 0.756, 24.389], [4.405, 3.164, 18.297], [4.564, 6.91, 15.533], [1.122, 7.921, 19.077], [4.796, 7.645, 12.869], [1.66, 4.301, 19.053], [2.58, 0.306, 13.823], [8.98, 2.309, 20.63], [0.583, 4.378, 15.569], [3.131, 4.321, 17.915], [4.027, 10.412, 16.88], [1.748, 7.854, 16.936], [7.266, 0.322, 16.723], [4.049, 5.803, 18.11], [7.675, 0.048, 14.911], [3.983, 0.188, 19.065], [9.866, 6.059, 15.233], [5.813, 9.15, 16.77], [7.015, 7.874, 14.618], [2.732, 4.058, 16.247], [1.836, 7.756, 15.233], [6.984, 6.241, 16.725], [5.234, 8.118, 14.404], [5.694, 1.252, 16.955], [9.527, 7.13, 17.966], [8.388, 9.334, 17.229], [0.364, 7.35, 13.454]]}, "structure_after_r2SCAN": {"cell_angstrom": [10.5, 10.5, 30.0], "elements": "Si O O O O O O O O O Si O Si O O Si Si Si O O O O Si O O O O O Si O O Si O O O Si Si O O O O O O O O Si O Si O O Si Si Si O Si Si Si Si O O Si O O Si O O O Si O O Si O O O Hf Hf Hf O O Hf Hf O O O O Hf O O O Hf O O Hf O O O Hf O O Hf Hf Hf O Hf O O O O Hf O Hf O O O Hf Hf O O O O Hf O Hf O Hf O O O O Hf O O O O O O O Hf O O O O Hf Hf O O O O O Yb O Yb Mo Yb Mo Mo O O O O O O O O O Mo O O O Yb", "tags": "10111111100010110000100100100100111111000100100010111111100011001100011121121111111122221112121212122121122122222111212221212212122211211121122211111111111111111111111111", "positions_angstrom": [[6.505, 4.279, 11.353], [1.604, 3.578, 8.597], [8.989, 1.425, 9.86], [0.475, 3.21, 11.056], [9.503, 6.828, 12.14], [7.977, 9.583, 9.633], [7.259, 0.541, 11.666], [5.925, 4.627, 9.904], [5.393, 9.566, 10.57], [5.848, 6.997, 8.96], [1.526, 3.075, 7.064], [8.261, 9.441, 5.333], [8.271, 1.767, 11.293], [1.726, 1.472, 6.999], [9.768, 8.432, 14.908], [9.383, 9.922, 14.404], [8.939, 3.014, 5.979], [4.393, 4.19, 7.006], [9.164, 0.213, 7.456], [5.529, 4.785, 5.948], [4.726, 1.552, 10.236], [5.599, 0.946, 6.162], [9.341, 0.075, 5.839], [9.515, 9.894, 12.781], [7.541, 5.536, 7.517], [2.897, 3.779, 6.401], [3.807, 1.505, 12.722], [0.413, 10.182, 5.577], [8.28, 0.438, 8.777], [2.118, 6.56, 12.423], [4.138, 5.215, 8.239], [7.196, 8.347, 5.965], [1.477, 5.439, 10.196], [7.32, 8.265, 11.747], [0.383, 9.773, 10.416], [0.455, 10.043, 12.007], [1.658, 9.324, 9.454], [5.315, 3.511, 12.135], [1.435, 9.415, 7.817], [3.192, 10.084, 5.928], [8.231, 4.339, 5.276], [9.272, 2.005, 12.554], [5.116, 2.912, 7.702], [6.744, 0.899, 8.491], [8.286, 6.706, 9.793], [7.1, 5.345, 5.958], [7.702, 2.66, 7.003], [7.386, 6.855, 8.461], [2.833, 10.3, 10.023], [7.171, 6.848, 5.278], [1.665, 3.863, 10.169], [4.928, 5.802, 9.474], [0.32, 2.475, 12.472], [7.642, 3.201, 11.081], [4.415, 0.043, 9.722], [8.095, 6.847, 11.419], [6.979, 9.6, 10.916], [1.708, 10.411, 6.56], [7.702, 8.119, 7.495], [9.097, 1.572, 5.187], [4.215, 2.462, 11.509], [7.146, 5.623, 11.99], [4.488, 10.1, 8.158], [6.295, 1.896, 7.3], [2.017, 7.849, 9.92], [1.104, 1.015, 12.384], [5.653, 8.899, 5.983], [4.717, 10.113, 6.548], [10.487, 3.394, 6.49], [3.026, 3.364, 10.874], [2.391, 6.578, 10.861], [3.962, 6.287, 10.627], [5.2, 5.66, 24.785], [4.34, 1.695, 20.844], [8.132, 3.752, 20.793], [6.638, 9.163, 23.258], [5.747, 6.969, 17.407], [0.818, 3.245, 13.782], [1.417, 5.91, 20.98], [8.337, 0.166, 20.695], [0.588, 5.648, 19.134], [9.714, 4.279, 19.598], [6.831, 2.267, 20.874], [4.537, 7.294, 20.275], [2.758, 5.662, 24.734], [1.388, 2.162, 23.253], [10.45, 9.161, 24.785], [5.524, 0.412, 22.967], [7.281, 0.255, 19.028], [8.75, 7.02, 16.045], [10.418, 0.449, 15.114], [10.772, 7.412, 22.97], [6.459, 7.416, 20.669], [5.525, 7.41, 22.971], [7.011, 5.475, 21.085], [10.774, 3.912, 22.969], [2.797, 0.619, 20.502], [2.758, 2.162, 24.726], [8.527, 1.364, 17.019], [9.304, 3.91, 24.362], [6.641, 2.161, 23.263], [0.398, 2.309, 19.373], [10.45, 5.661, 24.784], [10.066, 8.822, 18.674], [1.638, 5.727, 17.29], [5.524, 3.91, 22.97], [2.8, 0.409, 22.771], [2.603, 0.62, 15.875], [1.389, 5.662, 23.259], [2.758, 9.165, 24.731], [4.052, 3.909, 24.359], [8.009, 2.164, 24.741], [8.052, 3.907, 22.778], [10.266, 0.376, 18.676], [0.865, 0.799, 16.804], [2.663, 7.497, 20.713], [8.052, 0.417, 22.778], [2.049, 1.267, 18.665], [8.051, 7.411, 22.777], [5.199, 9.16, 24.782], [4.052, 0.41, 24.356], [1.408, 1.991, 21.067], [6.638, 5.66, 23.26], [3.573, 8.023, 17.445], [4.053, 7.41, 24.36], [8.008, 9.165, 24.731], [9.395, 9.044, 20.479], [2.802, 3.913, 22.772], [1.963, 9.282, 21.092], [9.303, 7.411, 24.361], [10.452, 2.16, 24.782], [10.772, 0.411, 22.967], [6.745, 9.321, 21.213], [4.474, 9.478, 14.668], [5.199, 2.159, 24.785], [0.392, 2.724, 17.16], [1.02, 9.129, 17.11], [5.542, 1.313, 19.362], [8.009, 5.662, 24.733], [1.458, 9.126, 12.886], [6.989, 7.434, 18.894], [2.801, 7.411, 22.776], [1.389, 9.162, 23.257], [9.304, 0.411, 24.361], [4.662, 2.886, 18.376], [4.814, 6.684, 15.527], [1.397, 7.611, 19.083], [5.018, 7.359, 12.876], [1.923, 3.998, 19.061], [2.825, 0.115, 13.749], [9.292, 1.998, 20.615], [0.812, 4.129, 15.601], [3.399, 4.028, 17.92], [4.251, 10.108, 16.844], [1.959, 7.548, 16.926], [7.479, 0.052, 16.816], [4.319, 5.517, 18.09], [7.87, -0.199, 15.007], [4.233, -0.147, 19.06], [10.085, 5.81, 15.218], [6.033, 8.866, 16.782], [7.263, 7.622, 14.625], [2.98, 3.728, 16.262], [2.043, 7.446, 15.224], [7.228, 5.967, 16.713], [5.485, 7.887, 14.388], [5.877, 0.968, 17.066], [9.831, 6.849, 17.938], [8.634, 9.059, 17.269], [0.481, 7.15, 13.459]]}, "run_times": ["melt and quench of 2 cells with the learned potential PET-MAD, 64 runs (170 atoms): 2,215 to 4,688 s each on 4 vCPUs (AMD EPYC, Intel Xeon).", "r²SCAN relaxation in VASP, 128 runs (170 atoms): 1,305 to 7,396 s each on 16 vCPUs (AMD EPYC, Intel Xeon).", "HSE06 single point in VASP, 4 runs (170 atoms): 1,923 to 3,424 s each on 16 vCPUs (AMD EPYC, Intel Xeon)."]}